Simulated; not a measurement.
{"formula": "Al2SbP", "space_group": "P-4m2", "property": "infrared spectrum", "method": {"name": "r²SCAN+rVV10, from the harmonic vibrations at Γ and the Born charges, with the response to a field in r²SCAN", "program": "dft", "known_error": "In our tests of r²SCAN on 200 measured infrared and Raman lines of 41 crystals, half of the frequencies were within 1.6% and nine in ten within 7%, soft ones worst, but no intensity was compared with a measurement."}, "notes": ["By symmetry, the optical modes are A1, seen in Raman spectra alone; and 2B2 + 3E, seen in both Raman and infrared spectra.", "Only a few kinds of bond are examined in naming a mode's motion, so it may also stretch others.", "The lines are at their harmonic, transverse frequencies. Stability away from Γ wasn't calculated. Intensities are areas, averaged over directions and for a mole of the formula as it's written. A relative one has the largest as 100, and is null where symmetry forbids the line. Brackets give the direction of the field that is absorbed. Only the main shares of the kinetic energy are given.", "The values leave out spin–orbit coupling.", "The remaining notes are on the crystal's structure and ground state.", "Without spin–orbit coupling, a narrow gap in r²SCAN+rVV10 of a compound of Sb, Te, Hg or Tl can be too wide as well as too narrow.", "With spin–orbit coupling a gap in r²SCAN+rVV10 is usually too narrow, so it needn't be nearer the real one than the gap without."], "values": {"infrared_active_lines": 5, "strongest_line_cm-1": 389, "its_intensity_km_per_mol": 975, "total_intensity_km_per_mol": 1562, "highest_polar_longitudinal_frequency_cm-1": 426, "lines": [{"frequency_cm-1": 104, "symmetry": "E (⊥ c)", "relative_intensity": 0, "raman_active": true, "kinetic_energy": "Al 42%, P 34%, Sb 25%"}, {"frequency_cm-1": 241, "symmetry": "B2 (∥ c)", "relative_intensity": 1, "raman_active": true, "kinetic_energy": "P 43%, Sb 38%, Al 19%"}, {"frequency_cm-1": 325, "symmetry": "E (⊥ c)", "relative_intensity": 9, "raman_active": true, "kinetic_energy": "Al 81%, Sb 16%"}, {"frequency_cm-1": 375, "symmetry": "A1", "relative_intensity": null, "raman_active": true, "kinetic_energy": "Al 100%"}, {"frequency_cm-1": 383, "symmetry": "B2 (∥ c)", "relative_intensity": 50, "raman_active": true, "kinetic_energy": "Al 55%, P 42%", "motion": "stretches Al–P"}, {"frequency_cm-1": 389, "symmetry": "E (⊥ c)", "relative_intensity": 100, "raman_active": true, "kinetic_energy": "Al 51%, P 48%", "motion": "stretches Al–P"}]}, "structure": {"cell": {"a": 4.101, "c": 5.823}, "sites": [["Al", "2g", 0, 0.5, 0.2778], ["Sb", "1a", 0, 0, 0], ["P", "1c", 0.5, 0.5, 0.5]], "relaxed_in": "r²SCAN+rVV10", "starting_structure": "a calculated one from the Alexandria database"}, "ground_state": {"method": "r²SCAN+rVV10", "program": "dft", "energy_above_hull_meV_per_atom": 75, "magnetic_order": "none"}, "notes_on_the_results": {"notes": ["The Born charges, as means over directions and each element's atoms, are 2.08 for Al, −1.75 for Sb and −2.40 for P."]}, "run_times": {"this_property": ["r²SCAN+rVV10 finite-difference Γ-point phonons with their ground state (4 atoms, 216 k-points): 17 s on 16 vCPUs (AMD EPYC).", "r²SCAN DFPT permittivity and Born charges with their ground state (4 atoms, 216 k-points, 1,000-point k-mesh for the density and further k-points of its own for the field's response): 81 s on 4 vCPUs (AMD EPYC).", "Together these used 9.9 vCPU-minutes."]}}